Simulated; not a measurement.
{"material": "amorphous SiO₂/largely crystalline HfO₂ with an oxide layer of 75% La and 25% Tc", "family": "dipole layers between amorphous silica and largely crystalline hafnia", "design": {"dopant": "La", "codopant": "Tc", "share": 25}, "added_cations_1e14_per_cm2": {"La": 5.44, "Tc": 1.81}, "method": "Learned potentials made this structure. NEP89 quenched the two films, and PET-MAD relaxed them, and then, with every mass set to 25 u, melted the middle of the stack at 5000 K, held it at 3200 K for 4.5 ps, cooled it to 1400 K in 9 ps and then to 100 K, and relaxed it. r²SCAN at 500 eV (PAW, Γ point, dipole correction) then relaxed it for up to 12 steps, towards 0.12 eV/Å. Atoms tagged 0 stayed where the potentials put them, and those tagged 2 moved as one body. The undoped stacks' and crystalline oxides' values were calculated beforehand in the DFT code, with the same PAW files. A threshold shift is the vacuum step of a blank, which is the same stack with a layer of HfO₂, less this stack's. In trials with Tc alone, no chain of bonds joined the silica to the hafnia in 8 of 11 cells. The shift of such a cell is that of two separate faces with the oxide between them, and not of a bonded gate stack.", "check_against_measurements": "This method missed its check: for six elements, differences between mean shifts were 0.32 V off, where 0.25 was allowed and predicting no change gives 0.44. That supports a large change's direction, and not its size. The other quantities are unchecked. No measured shift was compared for Tc.", "limits": "There is no silicon channel, gate metal or fixed charge, and the layer was put at the interface by hand. The potentials have no explicit long-range electrostatics. PET-MAD's energies favour large dipoles more than r²SCAN's do, so it probably exaggerates differences between layers. The slab's free faces can set its gap. The melt's height is fixed by an assumed volume for each oxide, which the added thickness mostly repeats.", "note": "This is one small glass. Its step scatters from glass to glass by 0.6 to 1.2 V, depending on the layer, so only the mean of many is a prediction. A state's shares are as the DFT code divides it among the atoms, and another division would give other shares.", "zero_of_the_shifts": "The blank only adds HfO₂ to HfO₂, which should shift nothing, yet its vacuum step lies 0.26 ± 0.05 V from that of the stack with no layer, for an unknown cause. So the zero of these shifts is unsure by about that much, and those from the blank were mostly more negative than the measured ones.", "threshold_shift_of_all_cells_V": {"mean": -0.511, "standard_error": 0.071, "cells": 113, "mean_from_the_stack_with_no_layer": -0.247}, "r2SCAN": {"vacuum_step_hafnia_less_silica_eV": -0.494, "slab_gap_eV": 0.986, "highest_filled_state_shares": {"O": 0.93, "Si": 0.0, "Hf": 0.06, "La": 0.02, "Tc": 0.0}, "lowest_empty_state_shares": {"O": 0.46, "Si": 0.0, "Hf": 0.02, "La": 0.02, "Tc": 0.5}, "threshold_shift_V": -0.921, "largest_force_left_eV_per_angstrom": 0.104, "dopants": {"La": {"effective_coordination_number": 5.05, "oxygen_bond_angstrom": 2.404, "share_of_its_oxygens_on_Si": 0.42, "share_of_its_oxygens_on_Hf": 0.62}, "Tc": {"effective_coordination_number": 4.16, "oxygen_bond_angstrom": 1.744, "share_of_its_oxygens_on_Si": 0.11, "share_of_its_oxygens_on_Hf": 0.33}}, "Si_O_Si_bridges": 42, "oxygens_on_one_Si": 12, "O_O_bonds": 0}, "structure_from_the_learned_potentials": {"cell_angstrom": [10.5, 10.5, 30.0], "elements": "O O O O O Si Si O Si Si Si O Si Si O O O Si O Si Si O O Si Si Si O O O O O Si O O O O O O O O Si O O O Si O O O O O O O O Si O O O Si Si O Si Si Si O Si O Si O O O O O Hf O O O Hf O Hf O O O O O O O Hf O O O Hf Hf O O O O Hf O O O O O O Hf Hf O Hf O Hf O O Hf O O Hf Hf O O Hf O Hf O Hf O Hf O Hf O O Hf O Hf O O Hf O O O O O O O Hf Hf O La O O O La La Tc O O O O La O O O Tc O O O La O O La", "tags": "101011000000111100101101001100010011001110100001010111001011010010110110211222221212112212212221212111111112222111222112211211122212121221211211111111111111111111111111", "positions_angstrom": [[8.949, 9.925, 13.952], [6.463, 9.793, 5.142], [7.19, 10.498, 11.997], [7.145, 3.904, 5.523], [6.987, 4.351, 12.227], [9.439, 0.828, 8.938], [5.062, 9.721, 5.98], [4.737, 3.018, 6.066], [2.286, 0.317, 6.06], [1.471, 7.931, 7.329], [6.609, 5.971, 8.415], [3.157, 4.156, 7.796], [2.949, 5.536, 11.669], [8.42, 0.58, 12.947], [1.142, 8.007, 8.909], [7.959, 5.643, 17.214], [5.326, 6.929, 8.041], [5.747, 4.28, 6.258], [4.6, 5.532, 11.727], [3.699, 2.698, 7.256], [0.881, 9.034, 10.132], [5.226, 3.346, 10.537], [3.79, 0.089, 5.424], [7.113, 3.494, 13.655], [8.681, 3.822, 6.091], [6.807, 9.943, 8.409], [10.332, 10.191, 9.658], [4.778, 9.244, 11.885], [4.597, 8.189, 5.87], [6.177, 4.528, 7.809], [0.676, 4.201, 8.435], [4.108, 2.304, 10.014], [8.748, 3.639, 7.711], [8.982, 10.395, 5.203], [2.569, 6.737, 12.683], [6.646, 5.685, 10.026], [1.889, 9.407, 6.771], [8.011, 6.479, 7.695], [9.834, 2.248, 9.627], [7.803, 0.662, 8.932], [2.156, 4.279, 9.077], [4.516, 2.015, 8.475], [9.751, 1.056, 12.161], [9.978, 0.842, 7.419], [9.97, 1.032, 5.803], [5.452, 10.163, 7.519], [8.366, 7.775, 5.38], [2.565, 2.932, 9.987], [2.732, 6.909, 7.076], [2.397, 9.605, 10.418], [0.962, 0.732, 5.196], [4.09, 2.429, 16.217], [3.974, 1.076, 11.043], [3.41, 10.118, 11.594], [9.45, 2.54, 5.444], [2.49, 1.681, 6.933], [7.086, 7.832, 11.981], [7.912, 9.303, 5.721], [6.414, 9.173, 11.44], [6.414, 9.176, 9.778], [9.066, 6.73, 6.435], [5.849, 4.716, 11.109], [4.341, 6.862, 6.731], [4.889, 5.607, 5.826], [4.585, 3.838, 15.568], [9.337, 5.275, 5.753], [9.707, 3.76, 9.017], [2.444, 10.328, 12.868], [0.046, 7.358, 6.765], [2.488, 5.522, 10.079], [9.316, 4.789, 10.152], [7.828, 9.237, 7.355], [9.532, 9.388, 23.318], [9.423, 2.317, 21.185], [1.185, 0.348, 19.937], [0.145, 0.638, 23.038], [6.863, 7.638, 24.409], [5.712, 2.388, 24.848], [4.273, 2.386, 23.329], [2.904, 9.38, 24.791], [9.354, 9.403, 21.175], [0.46, 5.889, 24.854], [6.625, 6.909, 15.12], [5.713, 5.892, 24.848], [9.163, 7.737, 19.093], [6.624, 4.577, 19.384], [6.864, 4.139, 24.414], [2.903, 5.883, 24.802], [3.681, 9.385, 21.134], [0.145, 4.136, 23.042], [9.529, 2.388, 23.321], [3.052, 4.207, 20.73], [2.867, 0.637, 22.843], [5.392, 4.136, 23.032], [2.904, 2.379, 24.807], [5.498, 4.5, 16.772], [9.531, 5.888, 23.317], [0.797, 2.178, 17.461], [0.46, 2.386, 24.858], [4.168, 2.424, 21.194], [3.854, 0.89, 18.809], [1.77, 7.02, 15.193], [0.335, 3.421, 13.967], [1.425, 5.266, 14.144], [8.063, 4.007, 20.566], [0.662, 4.434, 16.056], [7.747, 7.806, 20.564], [5.394, 7.634, 23.023], [4.275, 5.884, 23.328], [2.87, 7.624, 22.842], [8.151, 2.392, 24.786], [5.114, 5.992, 18.338], [9.249, 0.584, 19.058], [4.118, 5.934, 21.263], [1.612, 7.634, 24.427], [1.61, 4.133, 24.434], [8.12, 4.138, 22.829], [9.025, 2.51, 16.013], [2.34, 7.562, 17.123], [8.12, 0.642, 22.829], [6.861, 0.639, 24.412], [8.929, 5.917, 21.073], [0.009, 6.094, 19.513], [8.151, 9.389, 24.779], [0.097, 2.182, 19.455], [0.943, 6.334, 17.843], [10.468, 9.36, 19.246], [2.868, 4.126, 22.85], [0.461, 9.386, 24.855], [4.277, 9.385, 23.32], [3.236, 9.095, 15.777], [1.612, 0.634, 24.43], [1.018, 7.952, 20.216], [0.148, 7.639, 23.033], [3.038, 0.776, 20.602], [5.712, 9.388, 24.841], [8.152, 5.892, 24.781], [1.778, 2.694, 20.321], [8.122, 7.636, 22.826], [3.491, 7.278, 18.881], [3.949, 4.417, 18.974], [5.39, 0.638, 23.027], [8.026, 0.542, 20.743], [2.884, 7.527, 20.743], [8.118, 4.571, 14.493], [4.165, 7.435, 14.459], [1.191, 9.211, 17.624], [0.182, 8.313, 11.394], [5.682, 3.494, 14.352], [5.447, 2.659, 18.52], [8.967, 6.503, 11.535], [8.019, 6.051, 15.592], [4.272, 6.815, 16.637], [2.194, 4.284, 12.384], [7.754, 2.032, 13.522], [6.34, 7.154, 19.389], [2.702, 0.567, 16.746], [1.04, 1.32, 15.026], [6.798, 9.565, 20.582], [9.294, 7.149, 15.46], [0.158, 2.745, 15.783], [7.038, 2.19, 20.21], [1.573, 5.575, 20.647], [3.439, 4.771, 14.869], [0.425, 8.683, 13.772], [9.696, 4.09, 19.277], [10.393, 6.299, 13.297], [1.201, 1.988, 12.385]]}, "structure_after_r2SCAN": {"cell_angstrom": [10.5, 10.5, 30.0], "elements": "O O O O O Si Si O Si Si Si O Si Si O O O Si O Si Si O O Si Si Si O O O O O Si O O O O O O O O Si O O O Si O O O O O O O O Si O O O Si Si O Si Si Si O Si O Si O O O O O Hf O O O Hf O Hf O O O O O O O Hf O O O Hf Hf O O O O Hf O O O O O O Hf Hf O Hf O Hf O O Hf O O Hf Hf O O Hf O Hf O Hf O Hf O Hf O O Hf O Hf O O Hf O O O O O O O Hf Hf O La O O O La La Tc O O O O La O O O Tc O O O La O O La", "tags": "101011000000111100101101001100010011001110100001010111001011010010110110211222221212112212212221212111111112222111222112211211122212121221211211111111111111111111111111", "positions_angstrom": [[8.728, 10.093, 13.994], [6.463, 9.793, 5.142], [7.02, 10.615, 11.99], [7.145, 3.904, 5.523], [6.915, 4.467, 12.202], [9.421, 0.861, 8.929], [5.062, 9.721, 5.98], [4.737, 3.018, 6.066], [2.286, 0.317, 6.06], [1.471, 7.931, 7.329], [6.609, 5.971, 8.415], [3.157, 4.156, 7.796], [2.886, 5.628, 11.581], [8.231, 0.719, 12.952], [1.127, 8.034, 8.903], [7.722, 5.968, 17.159], [5.326, 6.929, 8.041], [5.747, 4.28, 6.258], [4.531, 5.63, 11.677], [3.699, 2.698, 7.256], [0.869, 9.09, 10.103], [5.188, 3.435, 10.504], [3.79, 0.089, 5.424], [6.934, 3.639, 13.635], [8.681, 3.822, 6.091], [6.807, 9.943, 8.409], [10.313, 10.234, 9.641], [4.671, 9.295, 11.875], [4.597, 8.189, 5.87], [6.177, 4.528, 7.809], [0.676, 4.201, 8.435], [4.102, 2.356, 10.002], [8.748, 3.639, 7.711], [8.982, 10.395, 5.203], [2.446, 6.849, 12.535], [6.624, 5.745, 10.02], [1.889, 9.407, 6.771], [8.011, 6.479, 7.695], [9.84, 2.272, 9.627], [7.79, 0.68, 8.913], [2.152, 4.303, 9.056], [4.516, 2.015, 8.475], [9.572, 1.137, 12.153], [9.978, 0.842, 7.419], [9.97, 1.032, 5.803], [5.452, 10.163, 7.519], [8.366, 7.775, 5.38], [2.552, 2.966, 9.972], [2.732, 6.909, 7.076], [2.376, 9.69, 10.346], [0.962, 0.732, 5.196], [3.817, 2.677, 16.063], [4.0, 1.134, 11.024], [3.339, 10.221, 11.551], [9.45, 2.54, 5.444], [2.49, 1.681, 6.933], [7.012, 7.93, 11.98], [7.912, 9.303, 5.721], [6.313, 9.254, 11.444], [6.377, 9.214, 9.782], [9.066, 6.73, 6.435], [5.785, 4.807, 11.092], [4.341, 6.862, 6.731], [4.889, 5.607, 5.826], [4.355, 4.074, 15.432], [9.337, 5.275, 5.753], [9.704, 3.782, 9.012], [2.325, 10.486, 12.774], [0.046, 7.358, 6.765], [2.487, 5.592, 9.979], [9.289, 4.809, 10.129], [7.828, 9.237, 7.355], [9.084, 9.764, 23.067], [9.019, 2.678, 20.948], [0.781, 0.698, 19.638], [-0.303, 1.014, 22.788], [6.416, 8.014, 24.158], [5.264, 2.764, 24.598], [3.825, 2.762, 23.078], [2.456, 9.756, 24.54], [8.952, 9.776, 20.902], [0.012, 6.264, 24.604], [6.345, 7.118, 15.022], [5.265, 6.267, 24.598], [8.756, 8.113, 18.811], [6.168, 4.955, 19.246], [6.417, 4.515, 24.164], [2.455, 6.259, 24.552], [3.23, 9.747, 20.901], [-0.302, 4.512, 22.791], [9.082, 2.764, 23.07], [2.597, 4.578, 20.493], [2.419, 1.012, 22.593], [4.945, 4.512, 22.782], [2.456, 2.754, 24.556], [5.235, 4.776, 16.627], [9.083, 6.264, 23.066], [0.608, 2.528, 17.292], [0.013, 2.761, 24.607], [3.751, 2.8, 20.922], [3.472, 1.178, 18.63], [1.521, 7.23, 14.996], [0.156, 3.622, 13.783], [1.244, 5.462, 13.965], [7.659, 4.381, 20.346], [0.253, 4.726, 15.829], [7.363, 8.184, 20.312], [4.946, 8.01, 22.772], [3.828, 6.26, 23.077], [2.422, 8.0, 22.592], [7.704, 2.768, 24.536], [4.741, 6.303, 18.189], [8.853, 0.967, 18.794], [3.683, 6.297, 21.004], [1.165, 8.009, 24.177], [1.163, 4.509, 24.183], [7.672, 4.514, 22.579], [8.828, 2.676, 15.844], [1.996, 7.84, 16.931], [7.672, 1.018, 22.578], [6.413, 1.015, 24.161], [8.514, 6.298, 20.813], [-0.419, 6.462, 19.242], [7.704, 9.765, 24.528], [-0.318, 2.54, 19.264], [0.564, 6.618, 17.589], [10.061, 9.724, 18.938], [2.42, 4.502, 22.599], [0.014, 9.762, 24.605], [3.829, 9.76, 23.07], [2.894, 9.336, 15.576], [1.165, 1.01, 24.179], [0.59, 8.317, 19.923], [-0.3, 8.015, 22.783], [2.592, 1.138, 20.396], [5.265, 9.764, 24.591], [7.704, 6.268, 24.53], [1.331, 3.028, 20.181], [7.675, 8.012, 22.576], [3.118, 7.638, 18.669], [3.486, 4.752, 18.729], [4.943, 1.014, 22.776], [7.627, 0.894, 20.496], [2.438, 7.893, 20.509], [7.871, 4.739, 14.516], [3.948, 7.696, 14.329], [0.802, 9.508, 17.327], [0.141, 8.415, 11.363], [5.458, 3.674, 14.238], [5.006, 2.979, 18.42], [8.884, 6.636, 11.406], [7.74, 6.274, 15.516], [3.933, 7.064, 16.459], [2.082, 4.396, 12.263], [7.556, 2.169, 13.507], [5.98, 7.527, 19.127], [2.44, 0.804, 16.578], [0.796, 1.573, 14.877], [6.395, 9.938, 20.309], [9.03, 7.327, 15.27], [-0.046, 2.996, 15.645], [6.658, 2.56, 19.994], [1.133, 5.952, 20.394], [3.211, 4.989, 14.729], [0.223, 8.91, 13.735], [9.286, 4.432, 19.04], [10.202, 6.46, 13.17], [1.023, 2.124, 12.246]]}, "run_times": ["melt and quench of 2 cells with the learned potential PET-MAD, 64 runs (168 atoms): 2,134 to 11,784 s each on 4 vCPUs (AMD EPYC, Intel Xeon).", "r²SCAN relaxation, 128 runs (168 atoms): 155 to 1,141 s each on 16 vCPUs (AMD EPYC, Intel Xeon).", "HSE06 single point, 4 runs (168 atoms): 984 to 2,833 s each on 16 vCPUs (AMD EPYC, Intel Xeon)."]}